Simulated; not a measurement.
{"formula": "Al4Cr2O9", "space_group": "P-3c1", "property": "electric field gradients and quadrupole couplings", "method": {"name": "r²SCAN+U (U = 1 eV on Cr)", "program": "dft", "known_error": "In our tests on 74 crystals, none a known magnet or with a U, 83 quadrupole couplings lay typically 10% from the measured ones, but small ones can be far off, and in four salts with nearly degenerate d orbitals Fe's Mössbauer splittings were mostly 1.6 to 3 times too large."}, "notes": ["The gradients are for atoms at rest. Vzz is the tensor's principal value of largest size. A coupling is the size of eQVzz/h, for the isotope's tabulated quadrupole moment Q (Stone, IAEA, INDC(NDS)-0833, 2021). A site's number counts its element's sites in the structure's order.", "The gradients are those of the magnetic state, whose order, uneven filling of the orbitals or slight distortion can give a site a gradient or an asymmetry that the structure's symmetry forbids. Where it makes a site's atoms differ, the largest is given. An NQR line leaves out the hyperfine field of that order, which would split it.", "The remaining notes are on the crystal's structure and ground state.", "In our tests on oxides, the gap in r²SCAN with a U missed measured ones by 0.5 eV on average, and was about as often too wide as too narrow.", "r²SCAN+U can choose the wrong magnetic order, or give one to a crystal that really has none."], "values": {"sites": {"Al1": {"Vzz_1e21_V_per_m2": 0.55, "asymmetry": 0.0, "Vzz_axis": "along c", "isotope": "27Al", "quadrupole_coupling_size_MHz": 1.96, "highest_NQR_line_MHz": 0.587}, "Al2": {"Vzz_1e21_V_per_m2": 0.176, "asymmetry": 0.01, "Vzz_axis": "along c", "isotope": "27Al", "quadrupole_coupling_size_MHz": 0.623, "highest_NQR_line_MHz": 0.187}, "Cr": {"Vzz_1e21_V_per_m2": 0.54, "asymmetry": 0.02, "isotope": "53Cr", "quadrupole_coupling_size_MHz": 1.96, "highest_NQR_line_MHz": 0.979}, "O1": {"Vzz_1e21_V_per_m2": -4.27, "asymmetry": 0.28, "isotope": "17O", "quadrupole_coupling_size_MHz": 2.65, "highest_NQR_line_MHz": 0.781}, "O2": {"Vzz_1e21_V_per_m2": -4.0, "asymmetry": 0.58, "isotope": "17O", "quadrupole_coupling_size_MHz": 2.47, "highest_NQR_line_MHz": 0.701}}}, "structure": {"cell": {"a": 4.843, "c": 13.16}, "sites": [["Al", "4d", "1/3", "2/3", 0.019], ["Al", "4d", "1/3", "2/3", 0.3176], ["Cr", "4c", 0, 0, 0.1505], ["O", "6f", 0.3191, 0, 0.25], ["O", "12g", 0.0279, 0.3724, 0.9179]], "relaxed_in": "r²SCAN+U (U = 1 eV on Cr)", "starting_structure": "a calculated one from the Alexandria database"}, "ground_state": {"method": "r²SCAN+U", "program": "dft", "energy_above_hull_meV_per_atom": 16, "magnetic_order": "antiferromagnetic"}, "notes_on_the_results": {"notes": ["By Löwdin's projections, Al1's p orbital along the axis of Vzz holds 0.41 electrons, and the two across it 0.42 each on average; Al2's p orbital along the axis of Vzz holds 0.42 electrons, and the two across it 0.44 each on average. These counts move charge from anions to cations, so they compare only between sites with like neighbours, and to about 0.03 electron. In our tests an imbalance of under 0.2 electron followed the gradient poorly."]}, "run_times": {"this_property": ["r²SCAN+U single point with electric field gradients (60 atoms, 72 k-points, spin-polarised): 46 s on 16 vCPUs (AMD EPYC).", "r²SCAN+U single point (60 atoms, 72 k-points, spin-polarised): 65 s on 16 vCPUs (AMD EPYC).", "Together these used 30 vCPU-minutes."]}}